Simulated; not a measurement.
{"material": "amorphous SiO₂/largely crystalline HfO₂ with an oxide layer of 75% Zr and 25% Pr", "family": "dipole layers between amorphous silica and largely crystalline hafnia", "design": {"dopant": "Pr", "codopant": "Zr", "share": 75}, "added_cations_1e14_per_cm2": {"Pr": 1.81, "Zr": 5.44}, "method": "Learned potentials made this structure. NEP89 quenched the two films, and PET-MAD relaxed them, and then, with every mass set to 25 u, melted the middle of the stack at 5000 K, held it at 3200 K for 4.5 ps, cooled it to 1400 K in 9 ps and then to 100 K, and relaxed it. r²SCAN in our DFT code at 500 eV (PAW, Γ point, dipole correction) then relaxed it for up to 12 steps, towards 0.12 eV/Å. Atoms tagged 0 stayed where the potentials put them, and those tagged 2 moved as one body. The undoped stacks' and crystalline oxides' values were calculated beforehand in our DFT code, with the same PAW files. A threshold shift is the vacuum step of a blank, which is the same stack with a layer of HfO₂, less this stack's. The learned potential is poor for open 4f shells, so it melted La in place of Pr, and only the DFT relaxation tells the two apart. There Pr is trivalent, with its 4f electrons held in the core, so their levels are left out of the gap.", "check_against_measurements": "This method missed its check: for six elements, differences between mean shifts were 0.32 V off, where 0.25 was allowed and predicting no change gives 0.44. That supports a large change's direction, and not its size. The other quantities are unchecked. No measured shift was compared for Pr. No measured shift was compared for Zr.", "limits": "There is no silicon channel, gate metal or fixed charge, and the layer was put at the interface by hand. The potentials have no explicit long-range electrostatics. PET-MAD's energies favour large dipoles more than r²SCAN's do, so it probably exaggerates differences between layers. The slab's free faces can set its gap. The melt's height is fixed by an assumed volume for each oxide, which the added thickness mostly repeats.", "note": "This is one small glass. Its step scatters from glass to glass by 0.6 to 1.2 V, depending on the layer, so only the mean of many is a prediction. A state's shares are as our DFT code divides it among the atoms, and another division would give other shares.", "caution": "Some of these results are doubtful; see the notes after them.", "zero_of_the_shifts": "The blank only adds HfO₂ to HfO₂, which should shift nothing, yet its vacuum step lies 0.26 ± 0.05 V from that of the stack with no layer, for an unknown cause. So the zero of these shifts is unsure by about that much, and those from the blank were mostly more negative than the measured ones.", "threshold_shift_of_all_cells_V": {"mean": -0.261, "standard_error": 0.068, "cells": 128, "mean_from_the_stack_with_no_layer": 0.004}, "r2SCAN": {"vacuum_step_hafnia_less_silica_eV": -1.942, "slab_gap_eV": 3.3, "highest_filled_state_shares": {"O": 0.93, "Si": 0.07, "Hf": 0.0, "Zr": 0.0, "Pr": 0.0}, "lowest_empty_state_shares": {"O": 0.39, "Si": 0.0, "Hf": 0.6, "Zr": 0.01, "Pr": 0.0}, "threshold_shift_V": 0.036, "largest_force_left_eV_per_angstrom": 0.053, "dopants": {"Pr": {"effective_coordination_number": 5.77, "oxygen_bond_angstrom": 2.473, "share_of_its_oxygens_on_Si": 0.42, "share_of_its_oxygens_on_Hf": 0.58}, "Zr": {"effective_coordination_number": 5.07, "oxygen_bond_angstrom": 2.055, "share_of_its_oxygens_on_Si": 0.41, "share_of_its_oxygens_on_Hf": 0.48}}, "Si_O_Si_bridges": 41, "oxygens_on_one_Si": 13, "O_O_bonds": 0}, "structure_from_the_learned_potentials": {"cell_angstrom": [10.5, 10.5, 29.0], "elements": "O O O O O Si O Si O O O O Si O Si O Si O Si O O O O Si O Si Si Si O Si O O O Si O Si Si O Si Si O O Si O O Si O Si O O O O O O O Si Si O O O O Si O O O O O O Si O O Si O Hf O O O O Hf Hf O O Hf O O Hf O O Hf O Hf O O O O O Hf O Hf O O O O O O O Hf O O O Hf Hf Hf O O Hf O Hf Hf O O O Hf Hf Hf O O O O O O Hf Hf Hf O O Hf O O O O O O Hf O Zr O O Zr O Zr O O Zr Pr O Zr Zr O O O O O O O Pr O", "tags": "00010111010101100110000000010110111000000010110111001100010111111011110112222121121122112121222212112222122121122112121222111122211211121111121211111111111111111111111", "positions_angstrom": [[1.98, 3.914, 7.798], [7.871, 2.614, 7.916], [5.545, 5.747, 6.42], [4.511, 7.845, 9.982], [4.013, 0.08, 5.84], [5.255, 0.958, 15.261], [3.232, 6.282, 8.241], [1.097, 4.608, 12.964], [9.98, 6.447, 5.038], [10.108, 1.474, 12.652], [4.756, 4.007, 8.188], [6.14, 0.713, 11.822], [0.583, 4.335, 8.528], [6.636, 9.244, 10.16], [3.695, 8.648, 11.153], [0.914, 9.46, 8.777], [7.845, 2.907, 6.301], [10.18, 4.347, 12.1], [1.957, 0.065, 9.39], [8.814, 4.104, 5.78], [8.344, 1.584, 5.465], [6.611, 7.559, 8.097], [1.002, 4.284, 5.384], [5.262, 9.753, 6.456], [1.362, 9.98, 6.264], [8.335, 0.04, 5.988], [10.143, 5.045, 5.879], [10.107, 0.904, 11.113], [5.351, 8.254, 5.832], [3.87, 4.22, 12.045], [1.026, 1.078, 10.293], [2.798, 0.661, 8.091], [9.228, 6.648, 11.186], [6.311, 9.632, 11.719], [7.298, 2.7, 12.835], [9.176, 7.733, 5.677], [5.084, 4.227, 6.618], [10.095, 8.07, 6.973], [2.203, 3.553, 6.21], [0.196, 9.522, 7.329], [6.27, 3.27, 6.05], [4.989, 9.603, 8.043], [5.848, 2.095, 12.572], [9.394, 0.018, 7.243], [8.847, 1.615, 10.313], [3.888, 5.14, 9.001], [2.123, 1.965, 5.905], [1.762, 7.696, 13.451], [9.796, 9.809, 11.131], [2.255, 3.87, 12.139], [6.756, 10.362, 6.327], [8.835, 9.25, 5.059], [2.561, 7.931, 12.046], [4.869, 9.052, 12.196], [10.26, 2.956, 8.7], [2.582, 0.539, 6.492], [6.294, 7.138, 6.55], [3.008, 9.92, 10.426], [7.734, 7.048, 5.869], [4.215, 4.825, 13.487], [8.517, 4.255, 10.051], [9.665, 5.175, 10.763], [3.96, 5.024, 10.597], [0.372, 8.603, 13.514], [1.242, 6.17, 13.255], [10.331, 5.324, 7.481], [5.091, 2.001, 14.021], [0.565, 5.156, 9.912], [8.764, 2.822, 9.247], [4.808, 2.938, 11.677], [3.7, 4.014, 5.802], [5.679, 8.53, 9.055], [3.747, 10.411, 18.137], [1.85, 7.293, 22.434], [5.348, 0.61, 23.962], [0.1, 0.924, 22.135], [5.347, 3.417, 23.9], [1.591, 10.132, 16.79], [8.851, 2.043, 22.429], [5.331, 1.227, 18.613], [6.905, 10.38, 18.196], [1.848, 0.61, 23.957], [3.704, 3.872, 19.898], [9.386, 2.467, 15.437], [5.352, 8.67, 23.908], [5.351, 7.294, 22.438], [1.85, 5.184, 16.508], [1.908, 7.59, 20.322], [3.601, 9.959, 23.533], [1.914, 4.847, 19.976], [0.102, 9.961, 23.531], [8.997, 10.027, 19.682], [3.6, 0.925, 22.142], [8.85, 5.858, 23.959], [5.345, 5.857, 23.962], [7.104, 8.702, 21.957], [2.012, 1.197, 18.209], [0.1, 6.177, 22.14], [8.677, 1.098, 18.458], [5.366, 7.644, 19.906], [1.848, 5.857, 23.955], [3.6, 6.177, 22.139], [1.846, 3.418, 23.894], [7.099, 6.178, 22.146], [0.16, 7.4, 18.341], [3.593, 3.447, 21.944], [0.097, 4.706, 23.524], [5.347, 2.357, 20.304], [0.1, 8.698, 21.954], [0.135, 4.782, 18.302], [0.106, 3.478, 19.883], [3.596, 4.707, 23.526], [5.349, 2.043, 22.433], [8.929, 2.221, 20.294], [1.758, 2.236, 20.207], [7.101, 9.96, 23.538], [1.661, 10.075, 19.58], [1.849, 2.042, 22.426], [7.072, 8.962, 19.79], [1.853, 8.668, 23.903], [8.849, 3.419, 23.898], [0.095, 3.448, 21.941], [1.874, 6.107, 18.388], [5.408, 6.585, 18.033], [0.151, 8.737, 19.861], [5.315, 10.143, 20.089], [7.098, 3.451, 21.947], [7.1, 0.928, 22.148], [8.852, 8.67, 23.911], [9.039, 5.375, 16.594], [3.976, 10.481, 15.204], [7.098, 4.708, 23.53], [7.032, 3.868, 19.892], [3.554, 9.008, 19.772], [8.819, 7.537, 20.302], [8.855, 0.611, 23.959], [8.925, 6.161, 18.585], [10.464, 2.144, 18.178], [5.348, 4.888, 20.258], [8.235, 4.964, 13.883], [5.695, 5.598, 16.146], [3.609, 8.701, 21.952], [3.218, 7.76, 18.105], [8.851, 7.296, 22.439], [7.52, 7.804, 18.082], [9.286, 8.335, 12.235], [3.593, 2.495, 18.402], [7.498, 9.01, 12.615], [0.308, 3.8, 16.426], [9.068, 10.396, 16.756], [9.042, 3.141, 13.578], [6.606, 0.095, 15.175], [7.127, 2.429, 18.421], [7.329, 9.201, 16.393], [0.21, 0.44, 15.224], [8.888, 4.784, 20.076], [7.587, 5.916, 15.399], [3.342, 9.026, 16.354], [7.018, 5.373, 18.446], [1.71, 2.309, 16.377], [8.032, 7.821, 15.143], [2.568, 7.966, 14.811], [0.636, 3.874, 14.31], [5.346, 8.315, 16.743], [3.846, 5.249, 18.185], [3.921, 4.08, 15.77], [5.199, 1.907, 16.561]]}, "structure_after_r2SCAN": {"cell_angstrom": [10.5, 10.5, 29.0], "elements": "O O O O O Si O Si O O O O Si O Si O Si O Si O O O O Si O Si Si Si O Si O O O Si O Si Si O Si Si O O Si O O Si O Si O O O O O O O Si Si O O O O Si O O O O O O Si O O Si O Hf O O O O Hf Hf O O Hf O O Hf O O Hf O Hf O O O O O Hf O Hf O O O O O O O Hf O O O Hf Hf Hf O O Hf O Hf Hf O O O Hf Hf Hf O O O O O O Hf Hf Hf O O Hf O O O O O O Hf O Zr O O Zr O Zr O O Zr Pr O Zr Zr O O O O O O O Pr O", "tags": "00010111010101100110000000010110111000000010110111001100010111111011110112222121121122112121222212112222122121122112121222111122211211121111121211111111111111111111111", "positions_angstrom": [[1.98, 3.914, 7.798], [7.871, 2.614, 7.916], [5.545, 5.747, 6.42], [4.562, 7.815, 9.94], [4.013, 0.08, 5.84], [5.476, 0.691, 14.982], [3.236, 6.289, 8.217], [1.23, 4.468, 12.786], [9.98, 6.447, 5.038], [10.217, 1.262, 12.629], [4.756, 4.007, 8.188], [6.224, 0.706, 11.593], [0.583, 4.335, 8.528], [6.709, 9.215, 10.076], [3.757, 8.617, 11.102], [0.914, 9.46, 8.777], [7.845, 2.907, 6.301], [10.302, 4.128, 11.987], [1.982, 0.033, 9.38], [8.814, 4.104, 5.78], [8.344, 1.584, 5.465], [6.611, 7.559, 8.097], [1.002, 4.284, 5.384], [5.262, 9.753, 6.456], [1.362, 9.98, 6.264], [8.335, 0.04, 5.988], [10.143, 5.045, 5.879], [10.126, 0.705, 11.078], [5.351, 8.254, 5.832], [4.021, 4.194, 11.944], [1.039, 1.003, 10.3], [2.798, 0.661, 8.091], [9.195, 6.51, 11.34], [6.379, 9.62, 11.609], [7.444, 2.516, 12.854], [9.176, 7.733, 5.677], [5.084, 4.227, 6.618], [10.095, 8.07, 6.973], [2.203, 3.553, 6.21], [0.196, 9.522, 7.329], [6.27, 3.27, 6.05], [4.989, 9.603, 8.043], [5.988, 2.039, 12.424], [9.394, 0.018, 7.243], [8.902, 1.494, 10.283], [3.939, 5.183, 8.983], [2.123, 1.965, 5.905], [1.874, 7.529, 13.341], [9.831, 9.618, 11.21], [2.416, 3.796, 11.945], [6.756, 10.362, 6.327], [8.835, 9.25, 5.059], [2.678, 7.803, 11.963], [4.93, 9.079, 12.119], [10.26, 2.956, 8.7], [2.582, 0.539, 6.492], [6.294, 7.138, 6.55], [3.034, 9.882, 10.407], [7.734, 7.048, 5.869], [4.311, 4.703, 13.426], [8.498, 4.154, 10.1], [9.655, 5.083, 10.79], [4.106, 5.102, 10.572], [0.589, 8.557, 13.498], [1.246, 6.048, 13.078], [10.331, 5.324, 7.481], [5.163, 1.815, 13.828], [0.524, 5.185, 9.895], [8.779, 2.747, 9.255], [5.034, 2.986, 11.547], [3.7, 4.014, 5.802], [5.701, 8.53, 9.024], [4.151, 10.059, 17.869], [2.259, 6.861, 22.124], [5.757, 0.178, 23.652], [0.509, 0.492, 21.825], [5.756, 2.985, 23.59], [1.942, 9.808, 16.58], [9.26, 1.611, 22.119], [5.729, 0.879, 18.31], [7.301, 10.031, 17.877], [2.257, 0.178, 23.647], [4.131, 3.52, 19.626], [9.7, 2.223, 15.329], [5.76, 8.238, 23.598], [5.76, 6.862, 22.128], [2.271, 4.847, 16.295], [2.326, 7.182, 20.01], [4.01, 9.527, 23.223], [2.311, 4.442, 19.696], [0.511, 9.529, 23.221], [9.424, 9.647, 19.297], [4.008, 0.493, 21.832], [9.259, 5.426, 23.649], [5.754, 5.425, 23.651], [7.513, 8.27, 21.646], [2.408, 0.849, 17.944], [0.509, 5.745, 21.829], [9.07, 0.763, 18.118], [5.802, 7.278, 19.582], [2.257, 5.425, 23.645], [4.008, 5.745, 21.829], [2.255, 2.985, 23.584], [7.508, 5.746, 21.836], [0.572, 7.05, 18.061], [4.002, 3.015, 21.634], [0.506, 4.274, 23.214], [5.753, 1.971, 20.0], [0.508, 8.265, 21.643], [0.513, 4.455, 18.054], [0.497, 3.096, 19.595], [4.005, 4.275, 23.215], [5.758, 1.611, 22.122], [9.323, 1.818, 19.983], [2.134, 1.822, 19.918], [7.51, 9.528, 23.227], [2.096, 9.684, 19.318], [2.258, 1.61, 22.116], [7.492, 8.582, 19.456], [2.262, 8.236, 23.593], [9.257, 2.987, 23.588], [0.504, 3.016, 21.631], [2.28, 5.758, 18.154], [5.793, 6.306, 17.681], [0.568, 8.382, 19.559], [5.749, 9.764, 19.797], [7.507, 3.019, 21.636], [7.509, 0.496, 21.838], [9.26, 8.237, 23.601], [9.444, 5.134, 16.309], [4.223, 10.191, 14.937], [7.507, 4.276, 23.22], [7.429, 3.511, 19.609], [3.981, 8.645, 19.49], [9.196, 7.172, 19.978], [9.264, 0.179, 23.649], [9.314, 5.804, 18.312], [10.876, 1.792, 17.893], [5.764, 4.489, 20.098], [8.442, 4.765, 13.695], [6.107, 5.31, 15.883], [4.017, 8.269, 21.642], [3.666, 7.402, 17.818], [9.26, 6.864, 22.129], [7.915, 7.458, 17.659], [9.279, 8.174, 12.436], [3.98, 2.15, 18.133], [7.523, 9.003, 12.538], [0.691, 3.497, 16.202], [9.404, 10.117, 16.373], [9.237, 2.906, 13.505], [6.852, -0.137, 14.859], [7.524, 2.087, 18.107], [7.673, 8.982, 16.017], [0.628, 0.24, 14.938], [9.287, 4.401, 19.802], [7.97, 5.773, 15.186], [3.667, 8.711, 16.102], [7.388, 5.06, 18.224], [2.098, 1.994, 16.074], [8.48, 7.677, 14.629], [2.772, 7.641, 14.665], [0.866, 3.68, 14.131], [5.736, 8.044, 16.387], [4.291, 4.915, 17.96], [4.29, 3.757, 15.584], [5.533, 1.601, 16.305]]}, "notes_on_the_results": {"known_limit": "Where our DFT code holds a lanthanide's 4f shell in the core, it uses pslibrary's PAW files with an added f projector. That projector was set by agreement with VASP, so a repeat in VASP isn't wholly independent. "}, "run_times": ["melt and quench of 2 cells with the learned potential PET-MAD, 64 runs (167 atoms): 2,138 to 7,939 s each on 4 vCPUs (AMD EPYC, Intel Xeon).", "r²SCAN relaxation in our DFT code, 128 runs (167 atoms): 136 to 1,283 s each on 16 vCPUs (AMD EPYC, Intel Xeon).", "HSE06 single point in our DFT code, 4 runs (167 atoms): 531 to 1,352 s each on 16 vCPUs (AMD EPYC, Intel Xeon)."]}